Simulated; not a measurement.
{"step": "Cu(P(CH3)3)(Cp)* → Cu(Cp)* + P(CH3)3*", "abbreviations": {"Cp": "cyclopentadienyl, C5H5"}, "face": "η₂-CuAl(001)", "about": "Part of a network of reactions for the thermal atomic layer deposition of CuAl on itself. The slab was cut from the crystal at rev-vdW-DF2's lattice (a = 12.064, b = 4.085, c = 6.914 Å), and is 11.3 Å thick, with its lowest 70% of atoms held and Al and Cu outermost. That cell is monoclinic, with β = 124.9°. In rev-vdW-DF2 it had the lowest surface energy of 43 endings of 6 low-index faces that aren't polar, each in its smallest cell, at chemical potentials midway between those of the film's equilibria with its two neighbouring solids. In rev-vdW-DF2's tests of this slab with Cl, CO and an adatom, a finer k-mesh than the energies' moved an energy of adsorption by up to 0.02 eV (1.6%), a wider cell (where the site was the same) by 0.01 eV (1.1%), and more held layers by 0.05 eV (3.6%), where the percentages are of those energies' mean size. The film is taken to be this form of the crystal, though it may grow in another, or be amorphous.", "method": "Plane-wave PAW DFT in our DFT code. rev-vdW-DF2 made the structures and vibrations, from starts that learned potentials proposed, and r²SCAN+rVV10, optB88-vdW and RPBE are single points on those structures. optB88-vdW is close kin to rev-vdW-DF2, so their agreement shows little, and RPBE has no dispersion, so it binds large fragments too weakly. A star marks what is adsorbed. Each fragment is alone in its cell on a clean face, where a film that grows is crowded and rough. Energies are electronic, with no zero-point energy unless they say so. The slab is Al72Cu66, with its lowest 96 atoms held, in a cell of 1.48 nm² by 30 Å, with a dipole correction. Its k-mesh is 2×2 shifted for structures and 3×3 shifted for energies, which are extrapolated from a Gaussian smearing of 0.2 eV. Each energy had a search for lower electronic states. rev-vdW-DF2's also tested for a magnet, and the other methods have spin only where it found one. Wavenumbers are with the slab held still, so by the reduced mass the stretch of a bond to one of its atoms is too low, by up to about half where that atom is much the lighter. Reactants and products are each at their lowest found, and apart, from runs that aren't among those timed here. For a metal complex that any cycle doses, a whole silane, H2, O2, O3 and N2O, that is only among the forms in which it lands from the gas. Free molecules and solids were relaxed in rev-vdW-DF2 too, in cells and meshes of their own, and each method has one cutoff for them and the slab. Atoms count as bonded within 1.22 times the sum of their covalent radii plus 0.1 Å, and hollows of different stacking aren't told apart.", "search": "The learned potential PET-MAD began 18 scans and 40 guesses with the bonds half made, and refined the lowest, which it also tried at 24 other places. Another learned potential climbed from 32 copies of the lowest tops. DFT tried 4 of the lowest paths, and a lower one may exist. Moves between sites and conformers are taken to be faster than the step. One calculator jumped between all these structures, which is the likely cause of any warning on its trajectory's energy.", "known_errors": ["Against 15 barriers of small molecules on Ru, Rh, Ir and NiAl, derived from measurements (three are those of functionals that match molecular beams, one of them RPBE), the mean absolute error was 0.41 eV (46% of the mean size) in rev-vdW-DF2, 0.50 (55%) in r²SCAN+rVV10, 0.35 (39%) in optB88-vdW and 0.16 (18%) in RPBE. On average rev-vdW-DF2 put the 7 from the gas 0.56 eV (77%) too low, the 5 splittings on the surface 0.29 eV (31%) too low and the 3 recombinations 0.28 eV (22%) too high. In rev-vdW-DF2, 29 differences between them of over 0.2 eV (0.87 on average) were 58% off, and 86% had the right sign. So rev-vdW-DF2 missed our pass mark (0.2 eV and 25%, with differences under 50% off and 85% right in sign). RPBE met it. Trends between faces are barely tested. No measured case had a halogen, a precursor or a large ligand, or was on Mo or a silicide.", "In all 26 whole reactions that were checked against tabulated enthalpies (of metal halides, carbonyls and RuO₄), all four methods put the way from the gaseous precursor to the film too far uphill, by a mean 1.6 to 1.9 eV a molecule (47% to 57% of the mean size). Their spread doesn't show this error, and how it's shared among the steps is unknown.", "A random 162 steps were searched again on PET-MAD alone, about three times as hard and from another seed. In rev-vdW-DF2 its top was over 0.1 eV lower (about 14% of a typical barrier) in 24, and that much higher in 11. Only 10 of the lower ones were converged saddles that lead to the products, and those were at most 0.5 eV lower.", "As a test of the program alone, VASP made r²SCAN+rVV10 single points on the same structures for 1099 steps of smaller fragments without spin. Its barriers differed from our DFT code's by a mean 0.004 eV (0.6% of their mean size), and by at most 0.03."], "outcome": "The top is a saddle that was converged on DFT's forces, with a negative curvature along its mode. DFT relaxations from its two sides gave the structures before and after it. Those could stop at 0.05 eV/Å, so either may be a shelf and no true minimum.", "top_above_the_reactants_eV": {"rev-vdW-DF2": 0.11, "r²SCAN+rVV10": 0.15, "optB88-vdW": 0.09, "RPBE": 0.21, "range": "0.12 eV, 86% of their mean size (0.06 eV without RPBE)"}, "top_above_the_free_molecule_eV": {"rev-vdW-DF2": -1.81, "r²SCAN+rVV10": -1.89, "optB88-vdW": -1.97, "RPBE": -0.16, "range": "1.81 eV, 124% of their mean size (0.16 eV without RPBE)", "signs": "agree"}, "reaction_energy_eV": {"rev-vdW-DF2": -0.53, "r²SCAN+rVV10": -0.66, "optB88-vdW": -0.48, "RPBE": -0.73, "range": "0.25 eV, 42% of their mean size (0.18 eV without RPBE)", "signs": "agree"}, "rates": {"about": "By transition-state theory, at kT/h over the highest in free energy of the top and the two sides, with no tunnelling, diffusion or count of equivalent paths. Where two fragments meet, a constant is per site, and is to be multiplied by both coverages. The adsorbate's atoms vibrate harmonically on a rigid slab, with imaginary modes and those under 50 cm⁻¹ raised to that, which understates the entropy of what is loosely bound.", "°C": [200, 300, 400], "forward": {"rev-vdW-DF2_zero_point_change_to_the_top_eV": -0.01, "rev-vdW-DF2_prefactor_over_the_top_at_300_°C_per_s": "2.0e+12", "log10_rate_constant_per_s": {"rev-vdW-DF2": [11.2, 11.4, 11.6], "r²SCAN+rVV10": [10.8, 11.1, 11.3], "optB88-vdW": [11.4, 11.6, 11.7], "RPBE": [10.2, 10.6, 10.8], "range": [1.2, 1.0, 0.9], "range_without_RPBE": [0.6, 0.5, 0.4]}}, "backward": {"rev-vdW-DF2_zero_point_change_to_the_top_eV": -0.01, "rev-vdW-DF2_prefactor_over_the_top_at_300_°C_per_s": "2.8e+11", "log10_rate_constant_per_s": {"rev-vdW-DF2": [4.8, 5.9, 6.8], "r²SCAN+rVV10": [3.0, 4.4, 5.5], "optB88-vdW": [5.5, 6.5, 7.3], "RPBE": [1.6, 3.3, 4.5], "range": [3.9, 3.2, 2.8], "range_without_RPBE": [2.5, 2.1, 1.8]}}, "from_the_gas": {"about": "Of an ideal gas that is trapped at every collision, and then either leaves or takes this step, on 15 sites a nm².", "collisions_per_site_and_s_at_10_Pa": [5600.0, 5100.0, 4700.0], "log10_chance_per_collision": {"rev-vdW-DF2": [0.0, 0.0, 0.0], "r²SCAN+rVV10": [0.0, 0.0, 0.0], "optB88-vdW": [0.0, 0.0, 0.0], "RPBE": [-4.8, -4.9, -5.0], "range": [4.8, 4.9, 5.0], "range_without_RPBE": [0.0, 0.0, 0.0]}}}, "in_rev-vdW-DF2": {"apart": {"Cu(P(CH3)3)(Cp)*": "Cu to 3 Al and 2 Cu; C to 1 Al", "Cu(Cp)*": "Cu to 3 Al and 2 Cu", "P(CH3)3*": "P to 1 Al"}, "along_the_path": {"before": {"eV_against_the_top_on_the_structures_mesh": -0.12, "parting_Cu1–P6_Å": 2.31, "bonded": "Cu to 3 Al and 2 Cu; C to 1 Al"}, "top": {"eV_against_the_top_on_the_structures_mesh": 0.0, "parting_Cu1–P6_Å": 2.59, "bonded": "Cu to 3 Al and 2 Cu; P to 1 Al; C to 1 Al"}, "after": {"eV_against_the_top_on_the_structures_mesh": -0.21, "parting_Cu1–P6_Å": 3.3, "bonded": "Cu to 3 Al and 2 Cu; P to 1 Al; C to 1 Al"}}, "at_the_top": {"bonds_to_the_slab_Å": {"Cu1–Al(s)": [2.47, 2.61, 2.61], "Cu1–Cu(s)": [2.56, 2.57], "P6–Al(s)": [2.84], "C21–Al(s)": [2.24]}, "own_bonds_Å": {"Cu1–P6": 2.59, "C2–P6": 1.85, "P6–C7": 1.85, "P6–C11": 1.84, "C15–C17": 1.41, "Cu1–C19": 2.18, "C17–C19": 1.42, "C19–C21": 1.46, "C15–C23": 1.4, "C21–C23": 1.43}, "bader_charge_e": -0.85, "bader_charges_e": {"Cu1": -0.27, "C2": -0.5, "P6": 1.31, "C7": -0.49, "C11": -0.52, "C15": -0.05, "C17": -0.06, "C19": -0.17, "C21": -0.4, "C23": -0.07}, "work_function_eV": {"clean": 4.1, "with_it": 3.45}, "d_band_centre_of_the_bonded_atoms_when_clean_eV": -3.66, "largest_move_of_a_slab_atom_Å": 0.43, "wavenumbers_cm-1": "58i 43 50 71 73 96 105 113 115 127 141 146 165 187 207 215 234 267 274 285 330 585 590 629 676 686 704 724 740 781 795 818 819 825 838 879 924 927 933 973 994 1051 1064 1106 1231 1251 1265 1284 1311 1347 1384 1388 1401 1408 1412 1420 1428 1439 2912 2937 2943 2991 3012 3013 3015 3045 3050 3079 3083 3088 3121 3148", "structure_Å": "Cu1 0.00 0.00 1.34; C2 -0.95 3.87 2.80; H3 -1.12 4.18 3.84; H4 -0.04 4.35 2.43; H5 -1.80 4.18 2.17; P6 -0.78 2.03 2.75; C7 0.57 1.92 4.01; H8 0.74 0.89 4.35; H9 1.49 2.29 3.55; H10 0.31 2.55 4.88; C11 -2.33 1.57 3.61; H12 -3.16 2.09 3.10; H13 -2.30 1.88 4.67; H14 -2.52 0.49 3.54; C15 -1.04 -2.65 3.62; H16 -1.98 -2.97 4.08; C17 -0.47 -1.37 3.75; H18 -0.85 -0.58 4.39; C19 0.70 -1.30 2.94; H20 1.56 -0.65 3.12; C21 0.84 -2.62 2.31; H22 1.81 -3.01 2.00; C23 -0.22 -3.43 2.80; H24 -0.39 -4.47 2.53; Cu(s) 0.05 -0.16 -1.22; Al(s) 0.06 -2.36 0.23; Al(s) -1.34 1.58 0.00; Cu(s) -2.03 -0.86 0.01; Al(s) 2.25 0.60 0.15"}}, "notes": ["Whatever has over nine atoms other than H is in a wider cell than the rest. Each energy is taken against its own cell's clean slab."], "run_times": ["a search for a fragment's poses with the learned potential PET-MAD (162 atoms): 1,763 s on 16 vCPUs (Intel Xeon).", "a search for a step's saddles with the learned potential PET-MAD (162 atoms): 1,931 s on 16 vCPUs (Intel Xeon).", "rev-vdW-DF2 search for a saddle and its ends in our DFT code, with the learned potential PET-MAD choosing the steps, 2 runs (162 atoms): 2,329 to 2,572 s each on 16 vCPUs (AMD EPYC, Intel Xeon).", "rev-vdW-DF2 relaxation of a slab in our DFT code (138 atoms): 83 s on 16 vCPUs (AMD EPYC).", "rev-vdW-DF2 single point on a slab in our DFT code, with a search for lower electronic states, 3 runs (138 to 162 atoms): 58 to 964 s each on 16 vCPUs (AMD EPYC, Intel Xeon).", "r²SCAN+rVV10 single point on a slab in our DFT code, with a search for lower electronic states, 2 runs (138 to 162 atoms): 311 to 404 s each on 16 vCPUs (AMD EPYC).", "optB88-vdW single point on a slab in our DFT code, with a search for lower electronic states, 2 runs (138 to 162 atoms): 136 to 238 s each on 16 vCPUs (Intel Xeon).", "RPBE single point on a slab in our DFT code, with a search for lower electronic states, 2 runs (138 to 162 atoms): 92 to 166 s each on 16 vCPUs (AMD EPYC, Intel Xeon).", "searches for saddles and their ends with a learned potential, and not DFT (162 atoms): 30 s on one shared H100.", "rev-vdW-DF2 force constants of an adsorbate by finite differences in our DFT code, 4 runs (162 atoms): 1,513 to 4,681 s each on 16 vCPUs (AMD EPYC, Intel Xeon)."]}